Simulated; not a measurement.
{"formula": "Ca2Zr2BiSb", "space_group": "P4mm", "property": "relaxed structure and formation energy", "method": {"name": "r²SCAN+rVV10", "program": "our DFT code", "known_error": "On compounds with a large volume per atom in our tests, it missed measured formation enthalpies by 0.06 eV per atom and volumes by 1.7% on average. Its competing phases and elements may have used any of our builds. Put on one zero, their energies agreed within 0.13 meV per atom in nine of ten, but about one magnetic run in fifty ended in another state."}, "notes": ["A learned potential took the relaxation's first steps, and DFT finished it. No distortion of lower symmetry was looked for, except any that an order of spins or orbitals brings, so the crystal may be unstable against one.", "The values with spin–orbit coupling rest on a further run, with no atom moved. All the others leave it out. In our tests on six compounds, our DFT code and VASP differed by 0.01 eV per atom on average in the coupling's effect on the formation energy.", "The hull is built from a list of measured and predicted phases of these elements, in the same method. Most of those were relaxed by a learned potential and then loosely by DFT, which in a few left the potential's cell as it was.", "In our tests the cohesive energies of 22 transition metals missed by 0.4 eV per atom on average, and a compound carries its elements' errors in proportion.", "Without spin–orbit coupling, which lowers free atoms of Tl, Pb, Bi and Po, the cohesive energy is too high.", "The states at the Fermi level are averaged over about 0.1 eV.", "A label such as Ca1 counts that element's sites, in the structure's order.", "Our list of phases has no other structure of this formula, so none was compared."], "values": {"formation_energy_eV_per_atom": -0.827, "energy_above_hull_meV_per_atom": 56, "cohesive_energy_eV_per_atom": 4.45, "band_gap_eV": 0.0, "states_at_fermi_level_per_eV_per_atom": 0.27, "unenhanced_sommerfeld_coefficient_mJ_per_K2_per_mol_of_atoms": 0.63, "density_g_per_cm3": 6.08, "volume_Å3_per_atom": 26.99, "magnetic_order": "none", "list_of_orders": [{"order": "parallel spins", "energy_meV_per_magnetic_atom": -2.6}, {"order": "no moments", "energy_meV_per_magnetic_atom": 0}], "formation_energy_with_spin_orbit_eV_per_atom": -0.814, "band_gap_with_spin_orbit_eV": 0.0, "states_at_fermi_level_with_spin_orbit_per_eV_per_atom": 0.27, "dimensions_of_bonding": 3, "is_polar": true, "nearest_neighbours_Å": {"Zr–Sb": 3.06, "Zr–Bi": 3.13, "Ca–Bi": 3.19, "Ca–Sb": 3.19}, "neighbours": {"Ca1": "4 Sb at 3.19 Å, 1 Bi at 3.32 Å, 4 Zr at 3.57 Å and 4 Ca at 4.07 Å", "Ca2": "4 Bi at 3.19 Å, 1 Sb at 3.31 Å, 4 Zr at 3.65 Å and 4 Ca at 4.07 Å", "Zr": "2 Sb at 3.06 Å, 4 Zr at 3.11 Å, 2 Bi at 3.13 Å and 4 Ca (2 at 3.57 and 2 at 3.65 Å)", "Bi": "4 Zr at 3.13 Å and 5 Ca (4 at 3.19 and 1 at 3.32 Å)", "Sb": "4 Zr at 3.06 Å and 5 Ca (4 at 3.19 and 1 at 3.31 Å)"}, "lowest_mixture_of_other_formulas": [{"formula": "Ca5Bi3", "space_group": "Pnma", "share_of_atoms": 0.444, "formation_energy_eV_per_atom": -1.048, "structure_is_from": "the Materials Project"}, {"formula": "Zr3Sb", "space_group": "I-4", "share_of_atoms": 0.267, "formation_energy_eV_per_atom": -0.591, "structure_is_from": "the Materials Project"}, {"formula": "Zr2Sb", "space_group": "I4/mmm", "share_of_atoms": 0.2, "formation_energy_eV_per_atom": -0.765, "structure_is_from": "the Materials Project"}, {"formula": "Ca5Sb3", "space_group": "Pnma", "share_of_atoms": 0.089, "formation_energy_eV_per_atom": -1.196, "structure_is_from": "the Materials Project"}], "energy_above_that_mixture_meV_per_atom": 56}, "structure": {"cell": {"a": 4.402, "c": 8.355}, "sites": [["Ca", "1a", 0, 0, 0], ["Ca", "1b", 0.5, 0.5, 0.3144], ["Zr", "2c", 0.5, 0, 0.6632], ["Bi", "1a", 0, 0, 0.3971], ["Sb", "1b", 0.5, 0.5, 0.9183]], "relaxed_in": "r²SCAN+rVV10", "before_relaxation": {"source": "a calculated one from the Open Quantum Materials Database", "space_group": "P4mm", "cell": {"a": 4.431, "c": 8.37}, "sites": [["Ca", "1a", 0, 0, 0], ["Ca", "1b", 0.5, 0.5, 0.316], ["Zr", "2c", 0.5, 0, 0.6649], ["Bi", "1a", 0, 0, 0.3983], ["Sb", "1b", 0.5, 0.5, 0.9189]]}}, "notes_on_the_results": {"notes": ["The formation energy is relative to fcc Ca, ω-Zr (lower in r²SCAN+rVV10 than its usual form), rhombohedral Bi and rhombohedral Sb.", "This is the lowest state found from eight collinear starts. The list's distances and energies, per Zr, are from rougher runs with fewer k-points, on the structure relaxed from parallel spins. With the full k-points, and relaxed only where that promised a gain, the lowest of them loses its moments.", "Its electrons could fill whole bands, but these overlap the next by at least 1.35 eV."]}, "run_times": {"relaxation_and_ground_state": ["The learned potential PET-MAD, first guess at the structure, which DFT may not use (6 atoms): 13 s on 4 vCPUs (AMD EPYC).", "Our DFT code, r²SCAN+rVV10 single point, 10 runs (6 atoms): from 8 s (256 k-points, light settings) to 37 s (512 k-points, spin-polarised) on 4 vCPUs (AMD EPYC), summing to 3.2 min.", "Our DFT code, r²SCAN+rVV10 single point, 4 runs (12 atoms, spin-polarised, light settings): from 9 s (128 k-points) to 11 s (96 k-points) on 16 vCPUs (AMD EPYC), summing to 40 s.", "Our DFT code, r²SCAN+rVV10 relaxation (6 atoms, 216 k-points, 5 steps): 19 s on 4 vCPUs (AMD EPYC).", "Our DFT code, r²SCAN+rVV10 single point with band energies (6 atoms, 294 k-points, bands at 148 k-points): 9 s on 16 vCPUs (AMD EPYC).", "Our DFT code, r²SCAN+rVV10 single point with density of states (6 atoms, 128 k-points, 1,024-point k-mesh for the density of states): 21 s on 4 vCPUs (AMD EPYC).", "Our DFT code, r²SCAN+rVV10+SOC single point with density of states (6 atoms, 128 k-points, 1,024-point k-mesh for the density of states): 21 s on 16 vCPUs (AMD EPYC).", "Together these used 35 vCPU-minutes."]}}